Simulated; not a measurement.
{"formula": "WAlSi", "space_group": "Fdd2", "property": "optical response and colour of a metal", "method": {"name": "r²SCAN", "program": "dft", "known_error": "In our tests on 21 metals, its reflectance near 633 nm missed the measured one by 4 percentage points in the median, but by 19 to 28 in copper, TiN and AuAl₂, and in an earlier test by 38 in VN."}, "notes": ["The spectrum is that of independent particles, without local fields or spin–orbit coupling. The free electrons' damping isn't calculated, but taken as 0.1 eV. The transitions between bands are smeared by 0.1 eV, and their lifetimes, which would smooth peaks and dips, are left out.", "A reflectance is a flat surface's at normal incidence, and the colour is that of its mirror reflection in daylight. They and ε are means over polarisations. The film is free-standing and has that mean ε, and the sunlight is AM1.5G. The sphere is far smaller than the wavelength, and a value for a range is a mean over photon energy.", "The lowest plasmon is taken as the first energy at which ε₁ rises through zero with an ε₂ under 2, or under 5 if that zero is sharp. The strongest peak of energy loss can lie far higher. Over 8 eV ε₁ often grazes zero, so the plasmon can be many eV wide, and another zero could have counted. Its energy hasn't been tested against measurement."], "caution": "The crystal's structure or ground state is in some doubt; see the notes after the results.", "values": {"unscreened_plasma_energy_of_free_electrons_eV": 3.54, "least_unscreened_plasma_energy_over_polarisations_eV": 3.19, "polarisation_of_plasmon_and_onset": "along a", "lowest_plasmon_eV": 21.1, "interband_onset_eV": null, "reflectance_percent": {"450 nm": 43, "550 nm": 48, "633 nm": 49, "650 nm": 49}, "permittivity_at_633_nm": {"ε1": 20, "ε2": 20}, "interband_ε2": {"0.5 eV": 7.4, "0.75 eV": 5.4, "1 eV": 4.5, "1.25 eV": 4.9, "1.5 eV": 7.8, "2 eV": 20, "3 eV": 15, "5 eV": 21}, "colour_CIELAB": {"L*": 74, "a*": 1, "b*": 4, "C*": 4}, "sunlight_absorbed_by_an_opaque_piece_percent": 56, "daylight_through_a_10_nm_film_percent": 22, "width_of_hyperbolic_range_eV": 0.0, "absorption_of_a_small_sphere_in_water_um2_per_um3": {"400 to 700 nm": 8.1, "700 to 1350 nm": 2.5}, "mean_interband_ε2_from_800_to_2500_nm": 5.6}, "structure": {"cell": {"a": 4.732, "b": 8.735, "c": 8.228}, "sites": [["W", "8a", 0, 0, 0], ["Al", "8a", 0, 0, 0.3406], ["Si", "8a", 0, 0, 0.6624]], "relaxed_in": "r²SCAN", "starting_structure": "a calculated one from the Alexandria database"}, "ground_state": {"method": "r²SCAN", "program": "dft", "energy_above_hull_meV_per_atom": 21, "magnetic_order": "none"}, "notes_on_the_results": {"notes": ["The free electrons' plasma energy is 3.54 eV (3.7 along a, 3.7 along b and 3.2 along c). The plasmon is given for light polarised along a, where the crystal conducts best. That polarisation's ε₁ first rises through zero at 0.76 eV, but with an ε₂ of 5.0 that is too damped to count as a plasmon. The lowest zero that is sharp, or has little loss, is the plasmon at 21.10 eV.", "Up to 8 eV, the mean ε₂ of the transitions between bands has local peaks of 20 at 2.1 eV and 22 at 5.5 eV. For light polarised along a, the ε₂ of the transitions between bands is already over 1 at 0.3 eV, the lowest energy that is looked at, so no onset is given. A clear window, in which it stays under 1 just above the plasmon, is looked for only where the plasmon lies under 5 eV.", "At 633 nm, by axis, ε is 23 + 29i along a, 18 + 17i along b and 18 + 14i along c. Depending on the polarisation, it reflects 55% along a, 47% along b and 45% along c, a contrast of 11 points by the unrounded values.", "Between 0.5 and 5 eV, a small sphere of it in water absorbs with its most prominent peak at 0.73 eV, where its cross-section for each volume is 9.5 μm² per μm³ and ε is −2.5 + 5.4i for the polarisation that absorbs most. By 5 eV that cross-section has risen further, to 21. The sphere's plasmon needs ε₁ near −3.5 and a small ε₂.", "From 5.60 eV to 5.94 eV, ε₁ is negative for one polarisation and positive for another, and that is the widest of several such stretches. But to count as hyperbolic it has to be larger in size than ε₂ in both, and no such range is 0.05 eV wide. Within that stretch it comes nearest at 5.82 eV, where ε is −1.6 + 21i along a, −0.68 + 19i along b and 1.9 + 23i along c.", "The remaining notes are on the crystal's structure and ground state.", "Another structure of this formula, one built by analogy with a form of MoAlGe, in space group P3_212, lies 21 meV per atom below the crystal."]}, "run_times": {"this_property": ["r²SCAN single point with independent-particle optics (6 atoms, 9×9×9 k-mesh, 59 bands, k·p interpolation between the k-points): 65 s on 4 vCPUs (AMD EPYC)."]}}